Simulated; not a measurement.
{"series": "Ions by the loss of OMe from In(OMe)2X, in the gas", "what_changes": "the ligand X", "about": "These values are gathered from the members' own records, and the series may have further members that aren't given here. A pair of members is compared in the methods that have both. The methods disagree on it if two put it in opposite orders, each by more than any stated margin, and it's otherwise too close to tell if one is within that margin. Signs are counted likewise. A percentage is null where the mean size is within the margin. Agreement between methods doesn't show that they're right.", "quantities": [{"quantity": "the threshold at 0 K of dissociative attachment, with the electron on what is lost, in eV", "methods_and_checks": ["A threshold is the least energy that an electron has to bring for the parts at rest, with no barrier or resonance calculated, and a negative one means that the step gives out energy. Single points in PySCF, in a triple-zeta basis with diffuse functions (quadruple zeta for CCSD(T)), on ωB97X-D3(BJ) structures, with a shared spin–orbit shift and, unless the value is vertical, zero-point energy. A member may never have been made. Each ion has the lowest form that any start reached. Other isomers weren't searched for, and may lie lower. Thresholds of attachment aren't checked against measurements."], "members": [{"member": "e⁻ + InH(OMe)2 → InH(OMe) + OCH3⁻ (X = H)", "ωB97M-V": 1.63, "PBE0-D3(BJ)": 1.51, "r²SCAN-D4": 1.46, "B2GP-PLYP-D3(BJ)": 1.64, "CCSD(T)": 1.69}, {"member": "e⁻ + InMe(OMe)2 → InMe(OMe) + OCH3⁻ (X = Me)", "ωB97M-V": 1.59, "PBE0-D3(BJ)": 1.48, "r²SCAN-D4": 1.41, "B2GP-PLYP-D3(BJ)": 1.58, "CCSD(T)": 1.65}, {"member": "e⁻ + In(OMe)3 → In(OMe)2 + OCH3⁻ (X = OMe, methoxo)", "ωB97M-V": 1.33, "PBE0-D3(BJ)": 1.19, "r²SCAN-D4": 1.11, "B2GP-PLYP-D3(BJ)": 1.33, "CCSD(T)": 1.43}], "agreement": {"margin": 0.05, "all methods": {"on_each_member's_sign": {"agree": 3, "disagree": 0}, "on_each_pair's_order": {"agree": 2, "disagree": 0, "too_close_to_tell": 1}}, "PBE0-D3(BJ) against ωB97M-V": {"on_each_member's_sign": {"agree": 3, "disagree": 0}, "on_each_pair's_order": {"agree": 2, "disagree": 0, "too_close_to_tell": 1}, "mean_difference": -0.123, "mean_absolute_difference_as_percent_of_the_mean_size": 8.1, "mean_absolute_difference_in_changes_between_members_as_percent_of_their_mean_size": 10.0}, "r²SCAN-D4 against ωB97M-V": {"on_each_member's_sign": {"agree": 3, "disagree": 0}, "on_each_pair's_order": {"agree": 2, "disagree": 0, "too_close_to_tell": 1}, "mean_difference": -0.19, "mean_absolute_difference_as_percent_of_the_mean_size": 12.5, "mean_absolute_difference_in_changes_between_members_as_percent_of_their_mean_size": 16.7}, "B2GP-PLYP-D3(BJ) against ωB97M-V": {"on_each_member's_sign": {"agree": 3, "disagree": 0}, "on_each_pair's_order": {"agree": 2, "disagree": 0, "too_close_to_tell": 1}, "mean_difference": 0.0, "mean_absolute_difference_as_percent_of_the_mean_size": 0.4, "mean_absolute_difference_in_changes_between_members_as_percent_of_their_mean_size": 6.7}, "CCSD(T) against ωB97M-V": {"on_each_member's_sign": {"agree": 3, "disagree": 0}, "on_each_pair's_order": {"agree": 2, "disagree": 0, "too_close_to_tell": 1}, "mean_difference": 0.0733, "mean_absolute_difference_as_percent_of_the_mean_size": 4.8, "mean_absolute_difference_in_changes_between_members_as_percent_of_their_mean_size": 13.3}}}, {"quantity": "the threshold at 0 K of dissociative ionisation, in eV", "methods_and_checks": ["A threshold is the least energy that an electron has to bring for the parts at rest, with no barrier or resonance calculated, and a negative one means that the step gives out energy. Single points in PySCF, in a triple-zeta basis with diffuse functions (quadruple zeta for CCSD(T)), on ωB97X-D3(BJ) structures, with a shared spin–orbit shift and, unless the value is vertical, zero-point energy. A member may never have been made. Each ion has the lowest form that any start reached. Other isomers weren't searched for, and may lie lower. The check that follows covers only the members that are marked as within it. On 16 measured thresholds of dissociative ionisation (of halomethanes, three hydrides and three carbonyls), ωB97M-V is off by a mean of 0.25 eV (2.1%), which passes the limit of 3% that was set beforehand, as do its trends."], "members": [{"member": "e⁻ + InH(OMe)2 → InH(OMe)⁺ + OCH3 + 2 e⁻ (X = H)", "ωB97M-V": 10.06, "PBE0-D3(BJ)": 9.89, "r²SCAN-D4": 9.94, "B2GP-PLYP-D3(BJ)": 10.08, "CCSD(T)": 10.21}, {"member": "e⁻ + InMe(OMe)2 → InMe(OMe)⁺ + OCH3 + 2 e⁻ (X = Me)", "ωB97M-V": 9.63, "PBE0-D3(BJ)": 9.44, "r²SCAN-D4": 9.47, "B2GP-PLYP-D3(BJ)": 9.62, "CCSD(T)": 9.79}, {"member": "e⁻ + In(OMe)3 → In(OMe)2⁺ + OCH3 + 2 e⁻ (X = OMe, methoxo)", "ωB97M-V": 10.22, "PBE0-D3(BJ)": 10.01, "r²SCAN-D4": 10.01, "B2GP-PLYP-D3(BJ)": 10.2, "CCSD(T)": 10.36}], "agreement": {"margin": 0.05, "all methods": {"on_each_member's_sign": {"agree": 3, "disagree": 0}, "on_each_pair's_order": {"agree": 3, "disagree": 0}}, "PBE0-D3(BJ) against ωB97M-V": {"on_each_member's_sign": {"agree": 3, "disagree": 0}, "on_each_pair's_order": {"agree": 3, "disagree": 0}, "mean_difference": -0.19, "mean_absolute_difference_as_percent_of_the_mean_size": 1.9, "mean_absolute_difference_in_changes_between_members_as_percent_of_their_mean_size": 6.8}, "r²SCAN-D4 against ωB97M-V": {"on_each_member's_sign": {"agree": 3, "disagree": 0}, "on_each_pair's_order": {"agree": 3, "disagree": 0}, "mean_difference": -0.163, "mean_absolute_difference_as_percent_of_the_mean_size": 1.6, "mean_absolute_difference_in_changes_between_members_as_percent_of_their_mean_size": 15.3}, "B2GP-PLYP-D3(BJ) against ωB97M-V": {"on_each_member's_sign": {"agree": 3, "disagree": 0}, "on_each_pair's_order": {"agree": 3, "disagree": 0}, "mean_difference": -0.00333, "mean_absolute_difference_as_percent_of_the_mean_size": 0.2, "mean_absolute_difference_in_changes_between_members_as_percent_of_their_mean_size": 6.8}, "CCSD(T) against ωB97M-V": {"on_each_member's_sign": {"agree": 3, "disagree": 0}, "on_each_pair's_order": {"agree": 3, "disagree": 0}, "mean_difference": 0.15, "mean_absolute_difference_as_percent_of_the_mean_size": 1.5, "mean_absolute_difference_in_changes_between_members_as_percent_of_their_mean_size": 3.4}}}, {"quantity": "the threshold at 0 K of dissociative attachment, with the electron on what remains, in eV", "methods_and_checks": ["A threshold is the least energy that an electron has to bring for the parts at rest, with no barrier or resonance calculated, and a negative one means that the step gives out energy. Single points in PySCF, in a triple-zeta basis with diffuse functions (quadruple zeta for CCSD(T)), on ωB97X-D3(BJ) structures, with a shared spin–orbit shift and, unless the value is vertical, zero-point energy. A member may never have been made. Each ion has the lowest form that any start reached. Other isomers weren't searched for, and may lie lower. Thresholds of attachment aren't checked against measurements."], "members": [{"member": "e⁻ + InH(OMe)2 → InH(OMe)⁻ + OCH3 (X = H)", "ωB97M-V": 1.25, "PBE0-D3(BJ)": 1.13, "r²SCAN-D4": 1.12, "B2GP-PLYP-D3(BJ)": 1.34, "CCSD(T)": 1.35}, {"member": "e⁻ + InMe(OMe)2 → InMe(OMe)⁻ + OCH3 (X = Me)", "ωB97M-V": 1.32, "PBE0-D3(BJ)": 1.22, "r²SCAN-D4": 1.18, "B2GP-PLYP-D3(BJ)": 1.38, "CCSD(T)": 1.41}, {"member": "e⁻ + In(OMe)3 → In(OMe)2⁻ + OCH3 (X = OMe, methoxo)", "ωB97M-V": 0.21, "PBE0-D3(BJ)": 0.12, "r²SCAN-D4": 0.08, "B2GP-PLYP-D3(BJ)": 0.27, "CCSD(T)": 0.34}], "agreement": {"margin": 0.05, "all methods": {"on_each_member's_sign": {"agree": 3, "disagree": 0}, "on_each_pair's_order": {"agree": 2, "disagree": 0, "too_close_to_tell": 1}}, "PBE0-D3(BJ) against ωB97M-V": {"on_each_member's_sign": {"agree": 3, "disagree": 0}, "on_each_pair's_order": {"agree": 3, "disagree": 0}, "mean_difference": -0.103, "mean_absolute_difference_as_percent_of_the_mean_size": 11.2, "mean_absolute_difference_in_changes_between_members_as_percent_of_their_mean_size": 2.7}, "r²SCAN-D4 against ωB97M-V": {"on_each_member's_sign": {"agree": 3, "disagree": 0}, "on_each_pair's_order": {"agree": 3, "disagree": 0}, "mean_difference": -0.133, "mean_absolute_difference_as_percent_of_the_mean_size": 14.4, "mean_absolute_difference_in_changes_between_members_as_percent_of_their_mean_size": 0.9}, "B2GP-PLYP-D3(BJ) against ωB97M-V": {"on_each_member's_sign": {"agree": 3, "disagree": 0}, "on_each_pair's_order": {"agree": 2, "disagree": 0, "too_close_to_tell": 1}, "mean_difference": 0.07, "mean_absolute_difference_as_percent_of_the_mean_size": 7.6, "mean_absolute_difference_in_changes_between_members_as_percent_of_their_mean_size": 2.7}, "CCSD(T) against ωB97M-V": {"on_each_member's_sign": {"agree": 3, "disagree": 0}, "on_each_pair's_order": {"agree": 3, "disagree": 0}, "mean_difference": 0.107, "mean_absolute_difference_as_percent_of_the_mean_size": 11.5, "mean_absolute_difference_in_changes_between_members_as_percent_of_their_mean_size": 3.6}}}]}